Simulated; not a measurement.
{"formula": "CrSn2", "space_group": "Fddd", "property": "magnetic ordering temperature, exchange couplings and magnons", "method": {"name": "r²SCAN linear response, with a classical Monte Carlo", "program": "The DFT code and UppASD 6.0.2"}, "notes": ["The spins are turned slightly, with all the electrons free to relax, and the energy is mapped on E = −Σ J e·e over pairs of unit vectors, so a positive J favours parallel spins.", "The model leaves out anisotropy, which can hold a collinear order against a small gain.", "The Curie–Weiss temperature is much rougher than an ordering temperature, and can have the wrong sign where couplings compete.", "A coupling's neighbours are the number of such pairs that an atom of its first site has, on average.", "The values leave out spin–orbit coupling.", "The remaining notes are on the crystal's structure and ground state.", "A real form can lie above another if it is made at high pressure or temperature. DFT can also misrank two forms, as r²SCAN puts rutile above anatase, and hcp Co above bcc.", "r²SCAN puts the magnetic metals Cr, Fe and Co too low in energy beside many of their compounds, so one that has been made can seem unstable, most of all where that element is among its competing phases. r²SCAN puts grey tin, the reference for Sn, about 0.1 eV per atom too far below white tin, the metal (against the real difference in Mehl et al., arXiv:2010.07168). So a metal's formation energy can be about 0.1 eV too high for each Sn atom, as our fit to measured intermetallics also finds, with a wide scatter. That changes its energy above the hull only where elemental Sn is a competing phase.", "r²SCAN can give a metal moments that are too large, or that the real one lacks, and can choose the wrong order.", "r²SCAN's large moments on Cr made several metals' volumes over 5% too large in our tests."], "caution": "Some of these results are doubtful; see the notes after them.", "structure": {"origin_choice": 2, "cell": {"a": 5.62, "b": 9.803, "c": 18.782}, "sites": [["Cr", "16g", 0.125, 0.125, 0.2527], ["Sn", "16f", 0.125, 0.2907, 0.125], ["Sn", "16g", 0.125, 0.125, 0.5418]], "relaxed_in": "r²SCAN", "starting_structure": "a measured one from the Crystallography Open Database"}, "values": {"neel_temperature_K": null, "mean_field_temperature_K": null, "curie_weiss_temperature_K": -866, "model_keeps_the_order": false, "magnon_bandwidth_meV": null, "mean_spins_with_what_they_induce_μB": {"Cr": 3.25}, "chief_couplings": [{"pair": "Cr–Cr", "distance_Å": 2.83, "neighbours": 1, "spins": "opposed", "J_meV": -94.8}, {"pair": "Cr–Cr", "distance_Å": 2.83, "neighbours": 1, "spins": "parallel", "J_meV": 18.0}, {"pair": "Cr–Cr", "distance_Å": 4.8, "neighbours": 1, "spins": "parallel", "J_meV": 14.7}, {"pair": "Cr–Cr", "distance_Å": 4.88, "neighbours": 1, "spins": "parallel", "J_meV": 22.8}, {"pair": "Cr–Cr", "distance_Å": 4.88, "neighbours": 1, "spins": "opposed", "J_meV": -0.1}, {"pair": "Cr–Cr", "distance_Å": 5.38, "neighbours": 2, "spins": "opposed", "J_meV": -22.2}, {"pair": "Cr–Cr", "distance_Å": 5.48, "neighbours": 4, "spins": "half opposed", "J_meV": -14.0}, {"pair": "Cr–Cr", "distance_Å": 5.65, "neighbours": 2, "spins": "opposed", "J_meV": 12.1}, {"pair": "Cr–Cr", "distance_Å": 5.65, "neighbours": 2, "spins": "opposed", "J_meV": -6.8}]}, "ground_state": {"method": "r²SCAN", "program": "dft", "energy_above_hull_meV_per_atom": 119, "magnetic_order": "antiferromagnetic"}, "notes_on_the_results": {"notes": ["In this calculation it is a metal.", "All of one atom's couplings add up to: Cr +229 meV. In such a sum each counts as positive where it favours this order. The model fades them out between 12 and 24 Å, and each sum is of the faded ones, though the chief couplings are given whole. Pairs that the crystal's symmetry relates have different couplings in this order, which no Heisenberg model on a rigid lattice would give. One cause may be that the order strains the cell, so that the pairs' lengths differ from those listed by up to 0.16 Å. The couplings are therefore averaged for all but the magnons, and then add up to: Cr +78.8 meV. In the model, parallel spins lie 151 meV per spin above this order, with the structure held.", "Cooled in UppASD, the model ends in a spiral or canted state, 35 meV per spin below this order. That gain is 47.3% of the cooled state's energy. In that state the Cr–Cr pairs at 2.83 Å that are parallel in this order have a mean cosine of −0.88, and the Cr–Cr pairs at 5.38 Å that are opposed in this order have a mean cosine of −0.12.", "In a classical Monte Carlo (UppASD) the cooled state orders at 292 K, against 583 K in mean field. Since that state isn't the collinear order that was calculated, neither of its temperatures is given as a value. Couplings from small turns may not hold so far from the calculated order, so they suggest only that turning some spins would lower it.", "The response is on a k-mesh of 225 points, with a smearing of 0.1 eV.", "A metal's distant couplings converge slowly. In our test on 142 metals of up to 16 atoms, by the force theorem, a k-mesh 1.5 times as fine, with the couplings faded out by 36 Å, changed the mean-field temperature by a median 1%. It changed those stiffnesses and magnon speeds that we would give as values by a median 3%, and one in ten by over 14%, and it reversed the order's stability against small turns in 9 of the metals.", "The remaining notes are on the crystal's structure and ground state.", "Its volume ends 10% larger than in the measured structure from which it began, which is beyond the usual error.", "Another structure of this formula, one built by analogy in space group I4/mcm, lies 41 meV per atom below the crystal.", "In its magnetic order, a distortion strains the crystal by up to 0.9% and shifts atoms by up to 0.09 Å, which is averaged out in the structure that is given."]}, "run_times": {"this_property": ["r²SCAN single point (24 atoms, 32 k-points, spin-polarised, light settings): 10 s on 16 vCPUs (AMD EPYC).", "r²SCAN single point with exchange couplings (24 atoms, 225 k-points, spin-polarised): 6.8 min on 60 vCPUs (Intel Xeon).", "UppASD, classical Heisenberg Monte Carlo temperature scan with the model's ground state and spin waves (8 spins and 3,516 couplings per cell, supercells of some thousands of spins): 17 min on 2 vCPUs (AMD EPYC).", "Together these used 7.4 vCPU-hours."]}}